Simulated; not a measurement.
{"formula": "Mg3RhZn8", "space_group": "R3m", "property": "orbital make-up of the electronic states", "method": {"name": "r²SCAN, with Löwdin's projections of the states", "program": "our DFT code", "known_error": "In our tests on 61 crystals, our DFT code and VASP agreed within 0.05 eV on a centre and 1 point on a share nine times in ten, but another choice of orbitals often changes a share by 10 to 60% of itself, and typically moves a centre by 0.1 eV, or by 0.3 for an early metal's d and 0.7 for a metal's p."}, "notes": ["Our DFT code projects the states on free atoms' orbitals, made orthogonal by Löwdin's method, and our own script averages over energy, so counts and shares are approximate.", "A shell's centre is the mean energy of the middle 80% of its filled states, over all its element's atoms, and its marks are the means around their 10% and 90% points. Its count includes its share of the bonds, so a formally empty shell has one too.", "In our tests against measurement (in arXiv:1505.05245 and arXiv:2007.11150), r²SCAN put the d states of Zn and Cd 1.6 to 3.2 eV too high.", "Energies are from the Fermi level, and states are counted down to −12 eV, or −17 for Zn 3d. A shell may have gaps between its marks, so its centre is a mean and needn't be a level. Weight in a distant band can pull a mark far out, and the centre too.", "Densities of states are of both spins, and are converged to about 5%, except beside narrow peaks and in dips. Those at the Fermi level are averaged over about 0.1 eV, so beside a steep edge they take in its tail."], "caution": "Some of these results are doubtful; see the notes after them.", "values": {"filled_shells": {"Rh 4d": {"electrons_per_atom": 8.8, "centre_eV": -2.09, "lower_mark_eV": -3.7, "upper_mark_eV": -1.0}, "Zn 3d": {"electrons_per_atom": 10.0, "centre_eV": -8.02, "lower_mark_eV": -8.7, "upper_mark_eV": -7.5}}, "states_at_the_fermi_level_per_eV_per_atom": 0.21, "mean_states_per_eV_per_atom_in_ranges_from_the_fermi_level": {"−1.5 to 0 eV": 0.34, "−0.3 to 0 eV": 0.18, "0 to 0.3 eV": 0.26, "0 to 1.5 eV": 0.25}, "shares_at_the_fermi_level_percent": {"Rh 4d": 16, "Zn 3d": 2, "the rest": 82}, "states_at_the_fermi_level_per_eV_per_atom_of_its_element": {"Rh 4d": 0.39, "Zn 3d": 0.005}}, "structure": {"cell": {"a": 5.032, "c": 24.699}, "sites": [["Mg", "3a", 0, 0, 0], ["Mg", "3a", 0, 0, 0.1292], ["Mg", "3a", 0, 0, 0.5125], ["Rh", "3a", 0, 0, 0.6296], ["Zn", "3a", 0, 0, 0.3165], ["Zn", "3a", 0, 0, 0.8164], ["Zn", "9b", 0.1665, 0.8335, 0.9024], ["Zn", "9b", 0.1688, 0.8312, 0.3976]], "relaxed_in": "r²SCAN", "starting_structure": "a calculated one from the Alexandria database"}, "ground_state": {"method": "r²SCAN", "program": "our DFT code", "energy_above_hull_meV_per_atom": 40, "magnetic_order": "none"}, "notes_on_the_results": {"notes": ["Within 1.5 eV of the Fermi level the density of states, per eV and atom and averaged over about 0.1 eV, is highest (0.67) at the lower end of that range. Within 1.5 eV of the Fermi level it is lowest (0.17) at −0.20 eV.", "The rest of the states lies in shells that aren't named, such as most elements' outer s, or in no orbital, as between the atoms. At the Fermi level it is so large that the named shells are a poor description. Most metals' empty p shells aren't projected on, so their neighbours' counts and shares take in part of that weight."]}, "run_times": {"this_property": ["Our DFT code, r²SCAN single point with density of states (12 atoms, 8×8×8 k-mesh, 15×15×15 k-mesh for the density of states): 70 s on 16 vCPUs (Intel Xeon)."]}}